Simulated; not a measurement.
{"formula": "C8H7NO2S", "space_group": "P2_1/c", "property": "electric field gradients and quadrupole couplings", "method": {"name": "r²SCAN+rVV10", "program": "dft", "known_error": "In our tests on 74 crystals, 83 quadrupole couplings of various elements lay typically 10% from the measured ones, and within 25% four times in five, though small ones can be far off."}, "notes": ["The gradients are for atoms at rest. Vzz is the tensor's principal value of largest size. A coupling is the size of eQVzz/h, for the isotope's tabulated quadrupole moment Q (Stone, IAEA, INDC(NDS)-0833, 2021). A site's number counts its element's sites in the structure's order.", "Our tests had no ²H, and no ¹⁴N in a molecule. Where water or a CH₃, NH₃ or NH₄ group turns, a measured coupling is an average, and can be far smaller.", "The remaining notes are on the crystal's structure and ground state.", "In a crystal of molecules, the gap in r²SCAN+rVV10 was typically 35 to 45% narrower than by G₀W₀ in our tests."], "values": {"sites": {"C1": {"Vzz_1e21_V_per_m2": 2.93, "asymmetry": 0.03}, "C2": {"Vzz_1e21_V_per_m2": -2.09, "asymmetry": 0.57}, "C3": {"Vzz_1e21_V_per_m2": 3.33, "asymmetry": 0.29}, "C4": {"Vzz_1e21_V_per_m2": 3.33, "asymmetry": 0.28}, "C5": {"Vzz_1e21_V_per_m2": 4.12, "asymmetry": 0.05}, "C6": {"Vzz_1e21_V_per_m2": 2.77, "asymmetry": 0.07}, "C7": {"Vzz_1e21_V_per_m2": 0.97, "asymmetry": 0.31}, "C8": {"Vzz_1e21_V_per_m2": -3.01, "asymmetry": 0.01}, "H1": {"Vzz_1e21_V_per_m2": 2.84, "asymmetry": 0.07, "isotope": "2H", "quadrupole_coupling_size_MHz": 0.196, "highest_NQR_line_MHz": 0.151}, "H2": {"Vzz_1e21_V_per_m2": 2.83, "asymmetry": 0.06, "isotope": "2H", "quadrupole_coupling_size_MHz": 0.196, "highest_NQR_line_MHz": 0.15}, "H3": {"Vzz_1e21_V_per_m2": 2.84, "asymmetry": 0.05, "isotope": "2H", "quadrupole_coupling_size_MHz": 0.197, "highest_NQR_line_MHz": 0.15}, "H4": {"Vzz_1e21_V_per_m2": 2.81, "asymmetry": 0.04, "isotope": "2H", "quadrupole_coupling_size_MHz": 0.194, "highest_NQR_line_MHz": 0.148}, "H5": {"Vzz_1e21_V_per_m2": 2.76, "asymmetry": 0.03, "isotope": "2H", "quadrupole_coupling_size_MHz": 0.191, "highest_NQR_line_MHz": 0.145}, "H6": {"Vzz_1e21_V_per_m2": 2.85, "asymmetry": 0.06, "isotope": "2H", "quadrupole_coupling_size_MHz": 0.197, "highest_NQR_line_MHz": 0.151}, "H7": {"Vzz_1e21_V_per_m2": 2.85, "asymmetry": 0.06, "isotope": "2H", "quadrupole_coupling_size_MHz": 0.197, "highest_NQR_line_MHz": 0.151}, "O1": {"Vzz_1e21_V_per_m2": 11.3, "asymmetry": 0.23, "isotope": "17O", "quadrupole_coupling_size_MHz": 7.02, "highest_NQR_line_MHz": 2.08}, "O2": {"Vzz_1e21_V_per_m2": 11.3, "asymmetry": 0.27, "isotope": "17O", "quadrupole_coupling_size_MHz": 6.99, "highest_NQR_line_MHz": 2.07}, "N": {"Vzz_1e21_V_per_m2": -9.11, "asymmetry": 0.05, "Vzz_axis": "towards a neighbouring C", "isotope": "14N", "quadrupole_coupling_size_MHz": 4.5, "highest_NQR_line_MHz": 3.43}, "S": {"Vzz_1e21_V_per_m2": 8.35, "asymmetry": 0.18, "isotope": "33S", "quadrupole_coupling_size_MHz": 14.0, "highest_NQR_line_MHz": 7.04}}}, "structure": {"cell": {"a": 6.315, "b": 15.277, "c": 8.261, "beta": 93.64}, "sites": [["C", "4e", 0.0151, 0.1492, 0.4032], ["C", "4e", 0.0481, 0.1951, 0.9037], ["C", "4e", 0.1307, 0.2229, 0.3682], ["C", "4e", 0.1448, 0.6857, 0.5242], ["C", "4e", 0.179, 0.6561, 0.0251], ["C", "4e", 0.2563, 0.7394, 0.989], ["C", "4e", 0.2999, 0.5759, 0.9855], ["C", "4e", 0.3377, 0.0837, 0.0448], ["H", "4e", 0.0746, 0.0851, 0.373], ["H", "4e", 0.204, 0.6212, 0.4963], ["H", "4e", 0.2808, 0.2176, 0.3125], ["H", "4e", 0.2535, 0.5205, 0.0583], ["H", "4e", 0.2715, 0.5593, 0.8572], ["H", "4e", 0.4058, 0.7449, 0.9318], ["H", "4e", 0.4698, 0.5861, 0.0065], ["O", "4e", 0.0598, 0.0283, 0.8307], ["O", "4e", 0.3527, 0.1258, 0.7492], ["N", "4e", 0.4397, 0.0739, 0.1646], ["S", "4e", 0.1934, 0.1033, 0.8579]], "relaxed_in": "r²SCAN+rVV10", "starting_structure": "a measured one from the Crystallography Open Database"}, "ground_state": {"method": "r²SCAN+rVV10", "program": "dft", "energy_above_hull_meV_per_atom": 331, "magnetic_order": "none"}, "notes_on_the_results": {"notes": ["Among the atoms of N, Vzz lies along 2 different directions.", "By Löwdin's projections, N's p orbital along the axis of Vzz holds 1.49 electrons, and the two across it 1.07 each on average. These counts move charge from anions to cations, so they compare only between sites with like neighbours, and to about 0.03 electron. In our tests such counts followed large changes of a gradient, but not always those of about 10%.", "The remaining notes are on the crystal's structure and ground state.", "Its volume ends 6% smaller than in the measured structure from which it began. The calculation leaves out thermal and zero-point expansion."]}, "run_times": {"this_property": ["r²SCAN+rVV10 single point with electric field gradients (76 atoms, 48 k-points): 24 s on 16 vCPUs (AMD EPYC).", "r²SCAN+rVV10 single point (76 atoms, 48 k-points): 32 s on 16 vCPUs (AMD EPYC).", "Together these used 15 vCPU-minutes."]}}